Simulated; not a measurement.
{"formula": "LaYMg14", "space_group": "Amm2", "property": "relaxed structure and formation energy", "method": {"name": "r²SCAN", "program": "dft", "known_error": "On alloys and other crystals with few anions or none in our tests, it missed measured formation enthalpies by 0.05 eV per atom and volumes by 1.5% on average. Its competing phases and elements may have used any of our builds. Put on one zero, their energies agreed within 0.13 meV per atom in nine of ten, but about one magnetic run in fifty ended in another state."}, "notes": ["DFT took every step of the relaxation. No distortion of lower symmetry was looked for, except any that an order of spins or orbitals brings, so the crystal may be unstable against one.", "The hull is built from a list of measured and predicted phases of these elements, in the same method. Most of those were relaxed by a learned potential and then loosely by DFT, which in a few left the potential's cell as it was.", "In our tests the cohesive energies of 22 transition metals missed by 0.4 eV per atom on average, and a compound carries its elements' errors in proportion.", "The states at the Fermi level are averaged over about 0.1 eV.", "A label such as Mg1 counts that element's sites, in the structure's order.", "The formation energy is relative to double hcp La, hcp Y (ferromagnetic in r²SCAN, unlike the real metal; the moments lower that metal by about 40 meV per Y atom) and hcp Mg."], "caution": "Some of these results are doubtful; see the notes after them.", "values": {"formation_energy_eV_per_atom": 0.017, "energy_above_hull_meV_per_atom": 99, "cohesive_energy_eV_per_atom": 1.98, "band_gap_eV": 0.0, "states_at_fermi_level_per_eV_per_atom": 0.53, "unenhanced_sommerfeld_coefficient_mJ_per_K2_per_mol_of_atoms": 1.26, "density_g_per_cm3": 2.39, "volume_Å3_per_atom": 24.69, "magnetic_order": "none", "dimensions_of_bonding": 3, "is_polar": true, "nearest_neighbours_Å": {"Mg–Mg": 3.07, "Y–Mg": 3.19, "La–Mg": 3.2}, "neighbours": {"La": "12 Mg at 3.20 to 3.78 Å and 2 Y at 3.52 Å", "Y": "12 Mg at 3.19 to 3.73 Å and 2 La at 3.52 Å", "Mg1 and Mg2": "12 Mg at 3.07 to 3.52 Å [anticuboctahedron]", "Mg3 and Mg4": "11 Mg at 3.11 to 3.52 Å, 1 Y at 3.66 to 3.73 Å and 1 La at 3.68 to 3.78 Å", "Mg5": "6 Mg (4 at 3.11 to 3.13 and 2 at 3.51 to 3.54 Å), 2 Y at 3.19 and 3.23 Å and 2 La at 3.20 and 3.21 Å", "Mg6": "12 Mg at 3.15 to 3.54 Å [anticuboctahedron]", "Mg7": "9 Mg at 3.07 to 3.54 Å, 1 Y at 3.31 Å and 1 La at 3.32 Å"}, "lowest_mixture_of_other_formulas": [{"formula": "LaMg12", "space_group": "I4/mmm", "share_of_atoms": 0.464, "formation_energy_eV_per_atom": -0.069, "structure_is_from": "the Materials Project"}, {"formula": "Y2Mg7", "space_group": "Cmcm", "share_of_atoms": 0.281, "formation_energy_eV_per_atom": -0.092, "structure_is_by_analogy": true}, {"formula": "La2Mg17", "space_group": "P6_3/mmc", "share_of_atoms": 0.255, "formation_energy_eV_per_atom": -0.093, "structure_is_from": "the Materials Project"}], "energy_above_that_mixture_meV_per_atom": 99, "lower_form_from_a_second_start": {"space_group": "P4/mmm", "cell": {"a": 7.001, "c": 7.952}, "sites": [["La", "1a", 0, 0, 0], ["Y", "1c", 0.5, 0.5, 0], ["Mg", "1b", 0, 0, 0.5], ["Mg", "1d", 0.5, 0.5, 0.5], ["Mg", "2e", 0, 0.5, 0.5], ["Mg", "2f", 0, 0.5, 0], ["Mg", "8r", 0.2536, 0.2536, 0.2679]]}}, "structure": {"cell": {"a": 10.459, "b": 7.049, "c": 10.718}, "sites": [["La", "2a", 0, 0, 0], ["Y", "2a", 0, 0, 0.4974], ["Mg", "2b", 0.5, 0, 0.4257], ["Mg", "2b", 0.5, 0, 0.9263], ["Mg", "4c", 0.2457, 0, 0.7411], ["Mg", "4c", 0.2463, 0, 0.2452], ["Mg", "4d", 0, 0.249, 0.7499], ["Mg", "4e", 0.5, 0.249, 0.6827], ["Mg", "8f", 0.2683, 0.2492, 0.4913]], "relaxed_in": "r²SCAN", "before_relaxation": {"source": "a calculated one from the Alexandria database", "space_group": "Amm2", "cell": {"a": 10.404, "b": 7.189, "c": 10.688}, "sites": [["La", "2a", 0, 0, 0], ["Y", "2a", 0, 0, 0.4984], ["Mg", "2b", 0.5, 0, 0.4279], ["Mg", "2b", 0.5, 0, 0.9317], ["Mg", "4c", 0.2452, 0, 0.7438], ["Mg", "4c", 0.2467, 0, 0.2447], ["Mg", "4d", 0, 0.2498, 0.7502], ["Mg", "4e", 0.5, 0.2459, 0.6866], ["Mg", "8f", 0.2672, 0.2467, 0.4933]]}}, "notes_on_the_results": {"notes": ["Started from a learned potential's guess instead, DFT relaxes the crystal into another form, with space group P4/mmm and 24.36 Å³ per atom, which is 56 meV per atom lower, and which the energy above the hull doesn't count.", "Neighbours in that form: La has 12 Mg (8 at 3.29 and 4 at 3.50 Å). Y has 12 Mg (8 at 3.24 and 4 at 3.50 Å). Mg1 and Mg3 have 12 Mg (8 at 3.09 to 3.12 and 4 at 3.50 Å). Mg2 has 12 Mg (8 at 3.06 and 4 at 3.50 Å). Mg4 has 8 Mg at 3.27 Å, 2 La at 3.50 Å and 2 Y at 3.50 Å. Mg5 has 10 Mg at 3.06 to 3.55 Å, 1 Y at 3.24 Å and 1 La at 3.29 Å.", "The other values and the later notes are of the crystal, and not of that form.", "Another structure of this formula, one from the Materials Project in space group P-6m2, is level with the crystal, and has nearly the same volume.", "No moments survive from a start with parallel spins."]}, "run_times": {"relaxation_and_ground_state": ["The learned potential PET-MAD, first guess at the structure, which DFT may not use (16 atoms): 15 s on 4 vCPUs (AMD EPYC).", "r²SCAN single point, 4 runs (16 atoms): from 22 s (96 k-points, light settings) to 55 s (32 k-points, spin-polarised) on 4 vCPUs (Intel Xeon), summing to 2.3 min.", "r²SCAN single point, 3 runs (16 atoms): from 8 s (96 k-points, spin-polarised, light settings) to 36 s (640 k-points) on 16 vCPUs, summing to 63 s.", "r²SCAN relaxation, 6 runs (16 atoms): from 11 s (96 k-points, 5 steps) to 45 s (48 k-points, spin-polarised, 5 steps) on 16 vCPUs, summing to 3.4 min.", "r²SCAN single point with band energies (16 atoms, 120 k-points, bands at 123 k-points): 84 s on 16 vCPUs (Intel Xeon).", "Together these used 1.7 vCPU-hours."]}}